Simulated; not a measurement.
{"defect": "a vacancy of O", "passivant": "2 H", "place": "0.1 Å into the amorphous Al₂O₃ from interface 1, amorphous ZrO₂ under amorphous Al₂O₃", "stack": "amorphous ZrO₂ on amorphous Al₂O₃", "series": ["the passivants of one O vacancy (at O221, a vacancy of O) in a stack of amorphous ZrO₂ on amorphous Al₂O₃, by the passivant", "2 H, at the vacancy that O221 leaves in a stack of amorphous HfO₂ on amorphous Al₂O₃, and in stacks made from the same glass, by the share of Zr among Hf and Zr"], "model": "The clean cell has 250 atoms and is 11.0 × 11.0 Å in the plane. It repeats 12 Å of amorphous ZrO₂ and 11 Å of amorphous Al₂O₃, with no vacuum. The periodic stack has 12 Å of amorphous ZrO₂ and 11 Å of amorphous Al₂O₃, with two abrupt interfaces and no hydrogen. Both glasses were melted and quenched together, with walls to keep their cations from mixing, on the learned potential NEP89, and then annealed on the learned potential PET-MAD, while a restraint kept the layers from polarising along the normal. This one was chosen from 8 that r²SCAN relaxed, by their energies, gaps, built-in fields and odd coordinations. It was made with Hf, of which Zr then replaced all. r²SCAN aged it by keeping whichever of 294 local disturbances lowered it, and relaxed its atoms and its period at a fixed area. The glass rearranged a little on that replacement, with atoms moving by up to 1.3 Å. It is one model of many possible local structures.", "method": "Plane-wave PAW DFT in our DFT code, with waves that fade out about a cutoff of 510 eV and end at 561, the one k-point (¼, ¼, ¼) and 0.01 eV of Gaussian smearing. The meta-GGA r²SCAN and the screened hybrid HSE06 each relaxed all the atoms, at a fixed lattice. The learned potential PET-MAD, which knows no charge, relaxed 36 starts of the bare defect and 58 with the passivant, and proposed their forms. Rough neutral single points, and then the relaxed states' orbitals, suggested which charges could be stable with the Fermi level between about -0.2 and 5.4 eV on HSE06's scale below. No charge past ±4 was tried, nor past ±2 in a cell that differs from the clean one only by an O atom or an added H. r²SCAN relaxed the likeliest forms, and any that were built by rule, with the charge +2, +1, 0, −1 or −2 when bare and +4, +3, +2, +1 or 0 with the passivant. In each charge that the bare defect or the passivated one held, it also relaxed any new form among the lowest two that another learned potential found from those forms and 32 or more distortions. For the bare and the passivated defect that search had two rounds, whose starts and forms are counted together, repeats included. The second had more and other distortions, and handed up to twice as many forms to r²SCAN. HSE06 relaxed the lowest of them, and further starts. Each charge's lowest state was then solved again with a free spin and a search for lower electronic states. A charge counts only if it stays at the defect, and its periodic images are removed by this study's own solution of Komsa and Pasquarello's model for layered dielectrics. The single points are only of the charges that HSE06 holds. So small a cell can't show a shallow level. A layer's band edges are calculated apart, in the same functional on a k-mesh, and lined up by the potential at its inner atoms. They are the bulk material's, and lack a thin layer's confinement, though a monolayer's are those of the lone sheet. A crystal's have r²SCAN's shift from spin–orbit coupling, which nothing else has, and a glass's lie in the tails of its bands. No energy has vibrations or temperature.", "known_errors": "Against 10 measured activation energies of H₂'s reaction with dangling bonds and of the H's loss, with zero-point terms, HSE06 was 0.35 eV off on average (16% of their size). That missed our marks, but beat predicting no change between like cases. The others' mean misses were: HISS 0.36 eV (17%), r²SCAN 0.39 eV (18%). At the Si and Ge of a channel, its barriers counted from H₂ in the gas were on average 0.33 eV too low (21%), and its energies to free an H atom 0.48 eV too high (18%). Some of the measured barriers count from H₂ dissolved in the oxide, which could move that first error by 0.1 eV (6%) either way. Those are all in Si, SiGe, SiC or SiO₂, and no other material's, passivant's or step's energy was checked. r²SCAN's anharmonic X–H stretches were on average 2.6% from 12 measured ones, some of them on free surfaces. That failed our check, as it did no better between like cases than predicting no change. Against 10 measured levels of dangling bonds at Si and SiC under SiO₂, HSE06 was 0.58 eV off on average (28% of the gap). That failed our check, as it did no better between like cases than predicting no change. On Si its +1/0 levels were on average 0.31 eV too low (28%), and its 0/−1 levels 0.13 eV too high (12%). On SiC those of a C adatom over a second-layer C, which may not be the measured centre, were 2.01 eV too high (62%). Against 46 measured levels of main-group defects in bulk crystals, placed in the middle of such stacks' channels, HSE06 gave a value for 43, and was 0.13 eV off on average (7% of the gap). That missed our marks, but beat predicting no change between like cases. Against 24 measured levels of transition metals placed likewise, HSE06 was 0.18 eV off on average (13% of the gap). That passed our check. Against 9 measured levels in insulators, which are less surely assigned, HSE06 gave a value for 7, and was 0.54 eV off on average (8% of the insulator's calculated gap), mostly too low. That missed our marks, but beat predicting no change between like cases. Against 36 measured valence offsets at insulators, HSE06 was 0.73 eV off on average (36% of their size), mostly too low. That missed our marks, but beat predicting no change between like cases. HSE06's isotropic hyperfine couplings were a median of 22% from 9 measured ones. That missed our marks, but beat predicting no change between like cases. A 4×4 k-mesh moved r²SCAN's formation energies of seven defects by up to 0.03 eV (about 1%) in a stack on Si that is 12 Å wide, and a Si vacancy's by 0.18 eV (about 5%) in one of 11 Å. The search for forms had one round unless the method says two, and it can miss a lower one, above all in a glass. After one round, a harder search put some charge over 0.1 eV lower in r²SCAN in 18 of 70 random defects, by 0.55 eV on average (19% of those formation energies) and up to 1.3. After two, a third round did so in 8 of 50 others, by 0.47 eV on average (23% of those formation energies) and up to 1.0. A state with fewer than two unpaired electrons had our DFT code's light search for lower electronic states, and its standard one lowered none of 180 such states. In 139 defects, VASP's r²SCAN levels on the same structures differed by 0.02 eV on average (0.8% of the first layer's HSE06 gap). In 73 cases drawn at random, a wider search from another seed found a passivated form over 0.1 eV lower in r²SCAN for 21, by up to 3.44 eV (74% of its binding energy). In 69 cases, VASP's r²SCAN binding energy on the same structures differed by 0.03 eV on average (0.5%).", "notes": ["In HSE06's charge +4 the passivant has left the vacancy's neighbours, and bonds only to O116 and O243. The vacancy has itself moved or spread, so that charge's energies and levels include a rearrangement, which the bare defect's may lack. ", "In HSE06's charge +3 the passivant has left the vacancy's neighbours, and bonds only to O116 and O243. The vacancy has itself moved or spread, so that charge's energies and levels include a rearrangement, which the bare defect's may lack. ", "The lone interstitial: In HSE06's charge +1 it brings the new bonds Zr9–O237 and O90–H251. In HSE06's charge −1 it brings the new bonds Zr5–H251, Zr6–H251, Zr19–O234 and O109–Al170.", "Where a charge has rebonded, that goes into its binding and reaction energies too.", "Bare: In HSE06's charge +2 and +1 every held start rebonded, so that the defect left the site at which it was made, or spread into the glass. A level to a charge that stayed includes that rearrangement, which needn't be undone when the carrier returns.", "Bare: In r²SCAN charge 0 lies 0.98 eV lower, by its relaxation alone, once the defect has moved to a site nearby, which isn't counted here.", "Bare: In charge −2 the atoms ended in different forms in HSE06 and r²SCAN, so part of their difference is one of structure.", "Bare: No vacancy was annealed. An ionic glass can close up around an ionised one, so charge +2 may reach lower forms, which would raise its levels. In two bulk cells of amorphous IGZO, anneals gained 0.5 to 0.9 eV, though much of that may have been the glass's own ageing.", "Bare: A level within about 1 eV of an edge of amorphous Al₂O₃ may be that of a carrier which the glass traps by itself, beside the defect.", "Bare: At a level outside the gap of amorphous ZrO₂, one of the two charges would in time give its carrier to those bands. It stays at the defect here, since this thin cell's gap is wider or its own atoms hold it.", "With the passivant: In HSE06's charge +4 and +3 every held start rebonded, so that the defect left the site at which it was made, or spread into the glass. A level to a charge that stayed includes that rearrangement, which needn't be undone when the carrier returns.", "With the passivant: In r²SCAN charge +2 lies 0.75 eV lower, by its relaxation alone, once the defect has moved to a site nearby, which isn't counted here.", "With the passivant: In charge +4 it lies 1.3 Å into the amorphous Al₂O₃ from interface 1, amorphous ZrO₂ under amorphous Al₂O₃.", "With the passivant: In charge +3 it lies 1.3 Å into the amorphous Al₂O₃ from interface 1, amorphous ZrO₂ under amorphous Al₂O₃."], "conventions": "Edges, levels and orbitals count from each functional's own valence edge of amorphous ZrO₂, where that layer comes nearest to the bare defect, though a lone interstitial inside that layer counts from the edge at its own place. A built-in field makes that edge vary with depth, which moves any energy that changes the charge. A binding energy is what it takes to remove the passivant, and a reaction energy is negative where passivation gives energy off. An energy at an edge or at mid-gap has the Fermi level there in amorphous ZrO₂, and each defect in its lowest held charge. Atoms keep their numbers in the clean stack, added ones follow those, and z runs across the layers. Each near atom is at its periodic image nearest the defect, so a bond may cross the cell's edge. An IAO charge is an atom's charge in our DFT code's intrinsic atomic orbitals.", "band_edges_eV": {"HSE06": {"amorphous ZrO₂": {"valence": 0.0, "conduction": 5.06}, "amorphous Al₂O₃": {"valence": -0.05, "conduction": 5.39}}, "HISS": {"amorphous ZrO₂": {"valence": 0.0, "conduction": 5.85}, "amorphous Al₂O₃": {"valence": -0.12, "conduction": 6.39}}, "TASK": {"amorphous ZrO₂": {"valence": 0.0, "conduction": 4.67}, "amorphous Al₂O₃": {"valence": 0.03, "conduction": 6.14}}, "r²SCAN": {"amorphous ZrO₂": {"valence": 0.0, "conduction": 3.99}, "amorphous Al₂O₃": {"valence": 0.04, "conduction": 4.41}}}, "binding_energy_eV": {"against 2 free H atoms": {"with both in charge +2": {"HSE06": 3.26, "HISS": 3.35, "r²SCAN": 3.21}, "with both in charge +1": {"HSE06": 3.39, "HISS": 3.38, "r²SCAN": 3.44}, "with both in charge 0": {"HSE06": 6.13, "HISS": 6.4, "r²SCAN": 6.3}, "at the valence edge": {"HSE06": 10.08, "HISS": 11.22, "r²SCAN": 8.56}, "at mid-gap": {"HSE06": 5.01, "HISS": 5.37, "r²SCAN": 4.57}, "at the conduction edge": {"HSE06": 5.46, "HISS": 5.5, "r²SCAN": 5.54}}, "against 2 separate atoms of interstitial H, as found at one place 5.8 Å into the amorphous ZrO₂": {"at the valence edge, where HSE06 gives that the charge +1": {"HSE06": -1.74, "r²SCAN": -1.65}, "at mid-gap, where HSE06 gives that the charge +1": {"HSE06": -1.74, "r²SCAN": -1.65}, "at the conduction edge, where HSE06 gives that the charge −1": {"HSE06": -0.46, "r²SCAN": -0.08}}}, "reaction_energy_at_mid-gap_eV": {"exchanging atoms with H₂ molecules": {"HSE06": -0.48, "HISS": -0.84, "r²SCAN": 0.1}}, "effect on the gap of amorphous ZrO₂": {"bare, it has a deep level in the gap, with a charge that has rebonded; with the passivant, it has a deep level in the gap, with a charge that has rebonded, but in charge +4 the passivant has left the vacancy": ["HSE06", "HISS", "TASK", "r²SCAN"]}, "lowest_held_charges_as_the_Fermi_level_rises_through_that_gap": {"bare": {"HSE06": ["+2", "+1", "−1"], "HISS": ["+2", "+1", "−1", "−2"], "TASK": ["+2", "+1"], "r²SCAN": ["+2", "+1"]}, "passivated": {"HSE06": ["+4", "+2", "0"], "HISS": ["+4", "+2", "0"], "TASK": ["+4", "0"], "r²SCAN": ["+4", "0"]}}, "charge_transition_levels_eV": {"bare": {"+2/+1": {"HSE06": 4.51, "HISS": 5.09, "TASK": 4.01, "r²SCAN": 3.65}, "+1/0, which are never the lowest together in HSE06": {"HSE06": 5.44, "HISS": 6.2, "TASK": 5.38, "r²SCAN": 4.76}, "+1/−1": {"HSE06": 4.91, "HISS": 5.6, "TASK": 4.73, "r²SCAN": 4.21}, "0/−1, which are never the lowest together in HSE06": {"HSE06": 4.38, "HISS": 4.99, "TASK": 4.07, "r²SCAN": 3.66}, "−1/−2": {"HSE06": 5.08, "HISS": 5.82, "TASK": 4.6, "r²SCAN": 4.25}}, "passivated": {"+4/+3, which are never the lowest together in HSE06": {"HSE06": 4.0, "HISS": 4.59, "TASK": 3.59, "r²SCAN": 3.2}, "+4/+2": {"HSE06": 3.41, "HISS": 3.94, "TASK": 3.01, "r²SCAN": 2.68}, "+4/0": {"HSE06": 3.47, "HISS": 4.03, "TASK": 2.88, "r²SCAN": 2.67}, "+3/+2, which are never the lowest together in HSE06": {"HSE06": 2.82, "HISS": 3.28, "TASK": 2.42, "r²SCAN": 2.15}, "+2/+1, which are never the lowest together in HSE06": {"HSE06": 4.38, "HISS": 5.06, "TASK": 3.53, "r²SCAN": 3.42}, "+2/0": {"HSE06": 3.54, "HISS": 4.12, "TASK": 2.76, "r²SCAN": 2.66}, "+1/0, which are never the lowest together in HSE06": {"HSE06": 2.7, "HISS": 3.18, "TASK": 1.98, "r²SCAN": 1.9}}}, "agreement_of_the_functionals": {"spread_of_the_binding_energy_at_mid-gap": "0.80 eV, or 16% of HSE06's binding energy", "all_give_the_reaction_with_the_elements_one_sign": false}, "bare_at_mid-gap_in_HSE06": [{"charge": "+2", "net_spin_moment_mu_B": 0, "atoms": [{"atom": "Al123", "bonds_angstrom": {"O188": 1.828, "O100": 1.83, "O50": 1.86, "O116": 1.931, "O201": 2.031}, "iao_charge": 1.27, "iao_charge_in_the_clean_stack": 1.26}, {"atom": "Zr15", "bonds_angstrom": {"O103": 1.975, "O179": 1.991, "O44": 2.006, "O50": 2.091, "O226": 2.244, "O66": 2.79}, "iao_charge": 1.62, "iao_charge_in_the_clean_stack": 1.63}, {"atom": "Zr2", "bonds_angstrom": {"O48": 1.981, "O210": 2.037, "O226": 2.041, "O247": 2.042, "O50": 2.142}, "iao_charge": 1.64, "iao_charge_in_the_clean_stack": 1.62}, {"atom": "Zr17", "bonds_angstrom": {"O197": 2.002, "O201": 2.012, "O85": 2.07, "O210": 2.109, "O81": 2.243, "O93": 2.767}, "iao_charge": 1.71, "iao_charge_in_the_clean_stack": 1.7}, {"atom": "O50", "bonds_angstrom": {"Al123": 1.86, "Zr15": 2.091, "Zr2": 2.142}, "bond_angles_degrees": [101.3, 115.5, 141.8], "iao_charge": -0.84, "iao_charge_in_the_clean_stack": -0.82}, {"atom": "Zr36", "bonds_angstrom": {"O47": 2.044, "O51": 2.069, "O89": 2.091, "O184": 2.105, "O175": 2.11, "O75": 2.226}, "iao_charge": 1.61, "iao_charge_in_the_clean_stack": 1.62}, {"atom": "O237", "bonds_angstrom": {"Zr29": 2.099, "Zr14": 2.25, "Zr9": 2.264}, "bond_angles_degrees": [100.3, 104.9, 135.7], "iao_charge": -0.86, "iao_charge_in_the_clean_stack": -0.89}, {"atom": "Zr40", "bonds_angstrom": {"O90": 1.946, "O104": 2.037, "O89": 2.153, "O179": 2.208, "O47": 2.235, "O226": 2.337, "O111": 2.654}, "iao_charge": 1.61, "iao_charge_in_the_clean_stack": 1.64}], "distances_across_the_defect_angstrom": {"Zr15–Zr2": 3.27, "Al123–Zr2": 3.39, "Al123–Zr15": 3.73}, "new_bonds_angstrom": {"Zr9–O237": 2.26, "Zr22–O53": 2.47, "Zr40–O111": 2.65, "O50–Al123": 1.86}, "broken_bonds_angstrom": {"Zr17–O50": 3.31, "Zr36–O237": 3.09, "Zr40–O50": 4.63, "O86–Al161": 2.73}, "largest_move_of_a_host_atom_angstrom": {"within 5 Å": 2.28, "beyond": 0.54}, "included_correction_for_periodic_images_eV": 0.18}], "passivated_in_HSE06": [{"charge": "+4", "net_spin_moment_mu_B": 0, "atoms": [{"atom": "H251", "bonds_angstrom": {"O116": 0.976}, "iao_charge": 0.38}, {"atom": "H252", "bonds_angstrom": {"O243": 0.988}, "iao_charge": 0.39}, {"atom": "Al123", "bonds_angstrom": {"O100": 1.806, "O188": 1.818, "O50": 1.829, "O201": 1.847}, "bond_angles_degrees": [96.0, 100.7, 107.2, 108.2, 108.3, 131.8], "iao_charge": 1.27, "iao_charge_in_the_clean_stack": 1.26}, {"atom": "Zr15", "bonds_angstrom": {"O103": 1.979, "O179": 1.98, "O44": 2.018, "O50": 2.135, "O226": 2.233, "O66": 2.676}, "iao_charge": 1.64, "iao_charge_in_the_clean_stack": 1.63}, {"atom": "Zr2", "bonds_angstrom": {"O48": 1.97, "O210": 2.008, "O226": 2.014, "O247": 2.084, "O50": 2.177}, "iao_charge": 1.63, "iao_charge_in_the_clean_stack": 1.62}, {"atom": "Zr17", "bonds_angstrom": {"O197": 1.994, "O85": 2.006, "O210": 2.099, "O93": 2.225, "O201": 2.238, "O81": 2.35}, "iao_charge": 1.73, "iao_charge_in_the_clean_stack": 1.7}, {"atom": "O50", "bonds_angstrom": {"Al123": 1.829, "Zr15": 2.135, "Zr2": 2.177}, "bond_angles_degrees": [99.2, 120.2, 135.8], "iao_charge": -0.87, "iao_charge_in_the_clean_stack": -0.82}, {"atom": "Zr36", "bonds_angstrom": {"O47": 2.046, "O51": 2.071, "O184": 2.093, "O89": 2.097, "O175": 2.11, "O75": 2.201}, "iao_charge": 1.62, "iao_charge_in_the_clean_stack": 1.62}], "distances_across_the_defect_angstrom": {"Zr15–Zr2": 3.28, "Al123–Zr2": 3.48, "Al123–Zr15": 3.67}, "new_bonds_angstrom": {"Zr9–O237": 2.26, "Zr40–O111": 2.54, "O50–Al123": 1.83, "O115–Al126": 2.12, "O116–H251": 0.98, "O243–H252": 0.99}, "broken_bonds_angstrom": {"Zr17–O50": 3.43, "Zr36–O237": 3.08, "Zr40–O50": 4.71, "O86–Al161": 2.67, "O96–Al146": 2.58, "O116–Al123": 2.42, "Al130–O243": 3.1}, "largest_move_of_a_host_atom_angstrom": {"within 5 Å": 2.29, "beyond": 0.55}, "included_correction_for_periodic_images_eV": 1.0, "near_atoms_angstrom": {"O50": [-0.37, 0.2, -0.06], "Al123": [-0.95, 0.8, 1.57], "Zr2": [1.29, 1.19, -1.06], "H251": [1.64, -0.08, 1.59], "Zr15": [-1.27, -0.76, -1.74], "O116": [1.13, -0.12, 2.42], "O226": [0.52, 0.22, -2.65], "O247": [2.75, 0.48, 0.24], "O210": [0.07, 2.78, -0.95], "O100": [0.05, 2.24, 2.0], "O82": [2.13, -1.85, -1.05], "O201": [-2.48, 1.62, 0.94], "O245": [-2.69, -1.11, 1.12], "O103": [-0.2, -2.3, -2.39], "O188": [-1.37, -0.09, 3.11], "Al131": [3.18, -1.3, 0.19], "O44": [-2.54, -2.3, -1.46], "Al152": [1.46, 1.68, 3.04], "Zr17": [-1.94, 3.22, -0.53], "O66": [-3.72, 0.06, -1.05], "Zr8": [1.7, -1.75, -3.12], "O48": [2.46, 2.52, -1.91], "O179": [-1.86, -0.36, -3.59], "O85": [-3.08, 2.54, -2.03], "H252": [-3.05, 2.58, 2.29], "O81": [-1.28, 4.57, 1.28], "O93": [-1.25, 4.48, -2.22], "O243": [-3.19, 3.29, 2.96], "O197": [-3.51, 4.21, 0.2], "O47": [-2.41, 2.12, -4.78], "O89": [-1.74, -0.09, -6.07], "O51": [-4.18, -0.52, -5.63], "Zr36": [-3.34, 1.22, -6.37], "O184": [-2.28, 1.17, -8.17], "O175": [-3.51, 3.12, -7.27], "O75": [-5.03, 1.05, -7.77]}}, {"charge": "+3", "net_spin_moment_mu_B": 1, "atoms": [{"atom": "H251", "bonds_angstrom": {"O116": 0.974}, "iao_charge": 0.38}, {"atom": "H252", "bonds_angstrom": {"O243": 0.997}, "iao_charge": 0.39}, {"atom": "Al123", "bonds_angstrom": {"O100": 1.802, "O50": 1.807, "O188": 1.811, "O201": 1.828}, "bond_angles_degrees": [99.6, 102.3, 106.7, 107.2, 109.7, 128.1], "iao_charge": 1.27, "iao_charge_in_the_clean_stack": 1.26}, {"atom": "Zr15", "bonds_angstrom": {"O179": 2.019, "O44": 2.057, "O103": 2.114, "O50": 2.145, "O226": 2.294, "O66": 2.506}, "iao_charge": 1.49, "iao_charge_in_the_clean_stack": 1.63}, {"atom": "Zr2", "bonds_angstrom": {"O48": 1.976, "O210": 2.003, "O226": 2.012, "O247": 2.098, "O50": 2.174}, "iao_charge": 1.6, "iao_charge_in_the_clean_stack": 1.62}, {"atom": "Zr17", "bonds_angstrom": {"O85": 2.038, "O197": 2.056, "O210": 2.091, "O93": 2.193, "O201": 2.311, "O81": 2.497}, "iao_charge": 1.55, "iao_charge_in_the_clean_stack": 1.7}, {"atom": "O50", "bonds_angstrom": {"Al123": 1.807, "Zr15": 2.145, "Zr2": 2.174}, "bond_angles_degrees": [97.9, 121.0, 129.3], "iao_charge": -0.87, "iao_charge_in_the_clean_stack": -0.82}, {"atom": "Zr36", "bonds_angstrom": {"O47": 2.041, "O51": 2.067, "O89": 2.086, "O184": 2.097, "O175": 2.116, "O75": 2.22}, "iao_charge": 1.62, "iao_charge_in_the_clean_stack": 1.62}], "distances_across_the_defect_angstrom": {"Zr15–Zr2": 3.26, "Al123–Zr2": 3.47, "Al123–Zr15": 3.57}, "new_bonds_angstrom": {"Zr9–O237": 2.27, "O50–Al123": 1.81, "O115–Al126": 2.13, "O116–H251": 0.97, "O243–H252": 1.0}, "broken_bonds_angstrom": {"Zr17–O50": 3.43, "Zr36–O237": 3.1, "Zr40–O50": 4.71, "O86–Al161": 2.67, "O96–Al146": 2.47, "O116–Al123": 2.45, "Al130–O243": 3.1}, "largest_move_of_a_host_atom_angstrom": {"within 5 Å": 2.41, "beyond": 0.59}, "hirshfeld_spins": {"Zr15": 0.33, "Zr17": 0.3}, "hyperfine_couplings_MHz": [{"atom": "Zr17", "isotope": "Zr-91", "isotropic": -70.4, "principal_values": [-88.2, -62.0, -61.0]}, {"atom": "Zr15", "isotope": "Zr-91", "isotropic": -51.1, "principal_values": [-77.5, -42.3, -33.4]}, {"atom": "O85", "isotope": "O-17", "isotropic": -10.0, "principal_values": [-17.9, -6.3, -5.9]}, {"atom": "O50", "isotope": "O-17", "isotropic": -8.7, "principal_values": [-16.2, -5.0, -5.0]}], "localised_orbitals": [{"eV": 3.09, "spin": "up", "filling": 1.0, "share_on_the_near_atoms": 0.44, "largest_shares": {"Zr15": 0.28, "Zr17": 0.25, "O85": 0.07, "O50": 0.05}}], "included_correction_for_periodic_images_eV": 0.61}, {"charge": "+2", "net_spin_moment_mu_B": 0, "atoms": [{"atom": "H251", "bonds_angstrom": {"O116": 0.986}, "iao_charge": 0.36}, {"atom": "H252", "bonds_angstrom": {"Al123": 1.82}, "iao_charge": -0.32}, {"atom": "Al123", "bonds_angstrom": {"H252": 1.82, "O100": 1.859, "O188": 1.872, "O201": 1.886, "O245": 1.989, "O50": 2.023}, "iao_charge": 1.09, "iao_charge_in_the_clean_stack": 1.26}, {"atom": "Zr15", "bonds_angstrom": {"O179": 1.941, "O50": 2.044, "O44": 2.047, "O103": 2.062, "O226": 2.105}, "iao_charge": 1.58, "iao_charge_in_the_clean_stack": 1.63}, {"atom": "Zr2", "bonds_angstrom": {"O48": 2.005, "O226": 2.059, "O210": 2.11, "O247": 2.111, "O50": 2.198, "O100": 2.245}, "iao_charge": 1.64, "iao_charge_in_the_clean_stack": 1.62}, {"atom": "Zr17", "bonds_angstrom": {"O197": 2.021, "O210": 2.064, "O85": 2.076, "O201": 2.093, "O50": 2.187, "O81": 2.43}, "iao_charge": 1.71, "iao_charge_in_the_clean_stack": 1.7}, {"atom": "O93", "bonds_angstrom": {"Zr23": 2.03, "Zr27": 2.163, "Zr12": 2.164}, "bond_angles_degrees": [106.1, 115.6, 129.0], "iao_charge": -0.79, "iao_charge_in_the_clean_stack": -0.81}, {"atom": "Zr40", "bonds_angstrom": {"O90": 1.975, "O104": 2.021, "O47": 2.114, "O111": 2.135, "O89": 2.146, "O179": 2.377}, "iao_charge": 1.61, "iao_charge_in_the_clean_stack": 1.64}], "distances_across_the_defect_angstrom": {"Al123–Zr2": 3.1, "Zr15–Zr2": 3.26, "Al123–Zr15": 3.38}, "new_bonds_angstrom": {"Zr2–O100": 2.24, "Zr22–O53": 2.42, "Zr40–O111": 2.14, "O50–Al123": 2.02, "O115–Al126": 2.05, "O116–H251": 0.99, "Al123–O245": 1.99, "Al123–H252": 1.82}, "broken_bonds_angstrom": {"Zr17–O93": 2.96, "Zr40–O50": 4.41, "Zr40–O226": 3.25, "O96–Al146": 2.99, "O100–Al172": 2.83, "O116–Al123": 2.85}, "largest_move_of_a_host_atom_angstrom": {"within 5 Å": 1.25, "beyond": 0.65}, "localised_orbitals": [{"eV": -0.16, "spin": "both", "filling": 1.0, "share_on_the_near_atoms": 0.84, "largest_shares": {"H252": 0.41, "O100": 0.09, "O50": 0.08}}], "included_correction_for_periodic_images_eV": 0.25}, {"charge": "+1", "net_spin_moment_mu_B": 1, "atoms": [{"atom": "H251", "bonds_angstrom": {"O116": 0.975}, "iao_charge": 0.38}, {"atom": "H252", "bonds_angstrom": {"Al123": 1.704, "Zr2": 2.169}, "bond_angles_degrees": [119.8], "iao_charge": -0.28}, {"atom": "Al123", "bonds_angstrom": {"H252": 1.704, "O188": 1.786, "O201": 1.786, "O100": 1.79}, "bond_angles_degrees": [102.6, 105.4, 108.4, 110.5, 113.1, 115.8], "iao_charge": 1.14, "iao_charge_in_the_clean_stack": 1.26}, {"atom": "Zr15", "bonds_angstrom": {"O179": 1.97, "O50": 2.018, "O44": 2.062, "O103": 2.104, "O226": 2.266, "O66": 2.806}, "iao_charge": 1.46, "iao_charge_in_the_clean_stack": 1.63}, {"atom": "Zr2", "bonds_angstrom": {"O48": 2.052, "O210": 2.083, "O50": 2.154, "H252": 2.169, "O247": 2.194, "O226": 2.209}, "iao_charge": 1.38, "iao_charge_in_the_clean_stack": 1.62}, {"atom": "Zr40", "bonds_angstrom": {"O90": 1.986, "O104": 2.055, "O47": 2.174, "O89": 2.197, "O179": 2.216, "O226": 2.238, "O111": 2.649}, "iao_charge": 1.63, "iao_charge_in_the_clean_stack": 1.64}, {"atom": "O50", "bonds_angstrom": {"Zr15": 2.018, "Zr17": 2.068, "Zr2": 2.154}, "bond_angles_degrees": [95.1, 105.4, 155.7], "iao_charge": -0.75, "iao_charge_in_the_clean_stack": -0.82}, {"atom": "O116", "bonds_angstrom": {"H251": 0.975, "Al140": 1.799, "Al152": 1.907}, "bond_angles_degrees": [99.6, 102.0, 118.4], "iao_charge": -0.76, "iao_charge_in_the_clean_stack": -0.91}], "distances_across_the_defect_angstrom": {"Zr15–Zr2": 3.08, "Al123–Zr2": 3.36, "Al123–Zr15": 3.88}, "new_bonds_angstrom": {"Zr2–H252": 2.17, "Zr40–O111": 2.65, "O116–H251": 0.98, "Al123–H252": 1.7}, "broken_bonds_angstrom": {"Zr40–O50": 3.41, "O116–Al123": 2.55}, "largest_move_of_a_host_atom_angstrom": {"within 5 Å": 0.5, "beyond": 0.24}, "hirshfeld_spins": {"Zr2": 0.41, "Zr15": 0.29}, "hyperfine_couplings_MHz": [{"atom": "Zr2", "isotope": "Zr-91", "isotropic": 47.9, "principal_values": [19.2, 48.4, 76.1]}, {"atom": "H252", "isotope": "H-1", "isotropic": -35.5, "principal_values": [-46.8, -36.3, -23.5]}, {"atom": "Al123", "isotope": "Al-27", "isotropic": 33.9, "principal_values": [31.2, 31.6, 39.1]}, {"atom": "Zr15", "isotope": "Zr-91", "isotropic": -5.5, "principal_values": [-31.2, 2.5, 12.3]}], "localised_orbitals": [{"eV": 3.24, "spin": "up", "filling": 1.0, "share_on_the_near_atoms": 0.84, "largest_shares": {"Zr2": 0.3, "Zr15": 0.22, "H252": 0.12, "O226": 0.07}}, {"eV": 4.95, "spin": "down", "filling": 0.0, "share_on_the_near_atoms": 0.58, "largest_shares": {"Zr2": 0.18, "Zr15": 0.17, "Zr17": 0.09, "H252": 0.07}}], "included_correction_for_periodic_images_eV": 0.09}, {"charge": "0", "net_spin_moment_mu_B": 0, "atoms": [{"atom": "H251", "bonds_angstrom": {"Al123": 1.601, "Zr2": 1.948}, "bond_angles_degrees": [151.0], "iao_charge": -0.26}, {"atom": "H252", "bonds_angstrom": {"Zr15": 1.955, "Zr2": 2.006}, "bond_angles_degrees": [102.8], "iao_charge": -0.25}, {"atom": "Al123", "bonds_angstrom": {"H251": 1.601, "O100": 1.764, "O188": 1.79, "O201": 1.91, "O116": 2.085}, "iao_charge": 1.19, "iao_charge_in_the_clean_stack": 1.26}, {"atom": "Zr15", "bonds_angstrom": {"H252": 1.955, "O179": 1.975, "O50": 2.001, "O44": 2.032, "O103": 2.111, "O226": 2.33}, "iao_charge": 1.49, "iao_charge_in_the_clean_stack": 1.63}, {"atom": "Zr2", "bonds_angstrom": {"H251": 1.948, "H252": 2.006, "O48": 2.058, "O210": 2.092, "O247": 2.159, "O50": 2.171, "O226": 2.219}, "iao_charge": 1.47, "iao_charge_in_the_clean_stack": 1.62}, {"atom": "Zr40", "bonds_angstrom": {"O90": 1.995, "O104": 2.061, "O47": 2.174, "O226": 2.188, "O89": 2.205, "O179": 2.223, "O111": 2.62}, "iao_charge": 1.63, "iao_charge_in_the_clean_stack": 1.64}, {"atom": "O50", "bonds_angstrom": {"Zr15": 2.001, "Zr17": 2.099, "Zr2": 2.171}, "bond_angles_degrees": [95.8, 104.5, 152.9], "iao_charge": -0.76, "iao_charge_in_the_clean_stack": -0.82}], "distances_across_the_defect_angstrom": {"Zr15–Zr2": 3.1, "Al123–Zr2": 3.44, "Al123–Zr15": 4.11}, "new_bonds_angstrom": {"Zr2–H251": 1.95, "Zr2–H252": 2.01, "Zr15–H252": 1.95, "Zr40–O111": 2.62, "Al123–H251": 1.6}, "broken_bonds_angstrom": {"Zr40–O50": 3.37}, "largest_move_of_a_host_atom_angstrom": {"within 5 Å": 0.45, "beyond": 0.22}, "localised_orbitals": [{"eV": 0.59, "spin": "both", "filling": 1.0, "share_on_the_near_atoms": 0.87, "largest_shares": {"H252": 0.29, "H251": 0.19, "Zr2": 0.06, "O116": 0.06}}], "included_correction_for_periodic_images_eV": 0.0}], "hydrogen's_vibrations_in_r²SCAN": {"charge": "+4", "stretches_with_only_that_bond's_atoms_moving_per_cm": [{"bond": "O243–H252", "length_angstrom": 0.993, "with_H": {"harmonic": 3177, "anharmonic_fundamental": 2841}, "with_D": {"harmonic": 2313, "anharmonic_fundamental": 2137}}], "harmonic_modes_of_its_H_with_all_other_atoms_held_per_cm": [744, 804, 1179, 1253, 3087, 3335], "their_zero_point_energy_eV": {"H": 0.645, "D": 0.456}}, "higher_forms_with_the_passivant": {"charge +4": {"r²SCAN": [{"eV_higher": 0.8, "net_spin_moment_mu_B": 0, "new_bonds_angstrom": {"Zr9–O237": 2.25, "Zr40–O111": 2.46, "O50–Al123": 1.92, "O50–H251": 0.97, "O115–Al126": 2.27, "O116–H252": 0.98}, "broken_bonds_angstrom": {"Zr17–O50": 3.71, "Zr36–O237": 3.06, "Zr40–O50": 4.95, "O86–Al161": 2.67, "O116–Al123": 2.37}}, {"eV_higher": 0.99, "net_spin_moment_mu_B": 0, "new_bonds_angstrom": {"Zr9–O237": 2.27, "Zr40–O111": 2.42, "O50–Al123": 1.82, "O201–H251": 1.06, "O245–H252": 0.99}, "broken_bonds_angstrom": {"Zr17–O50": 3.46, "Zr36–O237": 3.01, "Zr40–O50": 4.86, "O86–Al161": 2.56, "Al123–O201": 2.57, "Al130–O243": 3.03}}, {"eV_higher": 2.05, "net_spin_moment_mu_B": 0, "new_bonds_angstrom": {"Zr9–O237": 2.27, "Zr22–O53": 2.58, "Zr40–O111": 2.43, "O50–Al123": 1.85, "O100–H252": 1.04, "O245–H251": 0.99}, "broken_bonds_angstrom": {"Zr17–O50": 3.55, "Zr36–O237": 2.99, "Zr40–O50": 4.8, "O86–Al161": 2.62, "O96–Al146": 2.44}}]}, "charge +3": {"r²SCAN": [{"eV_higher": 0.65, "net_spin_moment_mu_B": 1, "new_bonds_angstrom": {"Zr9–O237": 2.28, "Zr40–O111": 2.5, "O50–Al123": 1.88, "O50–H251": 0.97, "O115–Al126": 2.22, "O116–H252": 0.99}, "broken_bonds_angstrom": {"Zr17–O50": 3.68, "Zr36–O237": 3.03, "Zr40–O50": 5.04, "O86–Al161": 2.67, "O116–Al123": 2.66}}, {"eV_higher": 0.7, "net_spin_moment_mu_B": 1, "new_bonds_angstrom": {"Zr9–O237": 2.27, "Zr40–O111": 2.51, "O50–Al123": 1.9, "O50–H252": 0.97, "O115–Al126": 2.28, "O116–H251": 0.98}, "broken_bonds_angstrom": {"Zr17–O50": 3.66, "Zr36–O237": 3.07, "Zr40–O50": 5.02, "O86–Al161": 2.67, "O116–Al123": 2.44}}, {"eV_higher": 0.94, "net_spin_moment_mu_B": 1, "new_bonds_angstrom": {"Zr9–O237": 2.3, "Zr40–O111": 2.5, "O50–Al123": 1.79, "O201–H251": 1.04, "O245–H252": 0.99}, "broken_bonds_angstrom": {"Zr17–O50": 3.48, "Zr36–O237": 2.96, "Zr40–O50": 4.91, "Al123–O201": 2.61, "Al130–O243": 2.99}}, {"eV_higher": 1.08, "net_spin_moment_mu_B": 1, "new_bonds_angstrom": {"Zr9–O237": 2.27, "Zr22–O53": 2.6, "Zr40–O111": 2.59, "O50–Al123": 1.83, "O115–Al126": 2.2, "O116–H251": 0.98}, "broken_bonds_angstrom": {"Zr17–O50": 3.44, "Zr36–O237": 3.04, "Zr40–O50": 4.68, "O86–Al161": 2.67, "O116–Al123": 2.37}}, {"eV_higher": 1.68, "net_spin_moment_mu_B": 1, "new_bonds_angstrom": {"Zr9–O237": 2.26, "Zr40–O111": 2.63, "O50–Al123": 1.85, "O115–Al168": 2.11, "O210–H252": 0.97, "O245–H251": 0.99}, "broken_bonds_angstrom": {"Zr17–O50": 3.52, "Zr28–O184": 2.87, "Zr36–O237": 3.06, "Zr40–O50": 4.78, "O86–Al161": 2.58}}]}, "charge +2": {"r²SCAN": [{"eV_higher": 0.39, "net_spin_moment_mu_B": 0, "new_bonds_angstrom": {"Zr2–H252": 2.28, "Zr9–O237": 2.26, "Zr15–H252": 2.31, "O50–H251": 0.98, "Al123–H252": 1.83}, "broken_bonds_angstrom": {"Zr2–O50": 2.84, "Zr36–O237": 3.11, "O86–Al161": 2.67}}, {"eV_higher": 0.53, "net_spin_moment_mu_B": 0, "new_bonds_angstrom": {"Zr2–H252": 2.24, "Zr22–O53": 2.31, "Zr40–O111": 2.55, "Al123–H252": 1.74, "Al131–O244": 1.88, "O247–H251": 1.0}, "broken_bonds_angstrom": {"Zr40–O50": 3.35, "Al131–O247": 2.56}}]}, "charge +1": {"r²SCAN": [{"eV_higher": 0.04, "net_spin_moment_mu_B": 1, "new_bonds_angstrom": {"Zr2–H252": 2.22, "Zr40–O111": 2.64, "O116–H251": 0.98, "Al123–H252": 1.68}, "broken_bonds_angstrom": {"Zr40–O50": 3.44, "O116–Al123": 2.71}}, {"eV_higher": 0.33, "net_spin_moment_mu_B": 1, "new_bonds_angstrom": {"Zr2–H252": 2.26, "Zr15–H252": 2.25, "Zr40–O111": 2.52, "H251–H252": 0.88}, "broken_bonds_angstrom": {"Zr40–O50": 3.59}}]}, "charge 0": {"HSE06": [{"eV_higher": 0.03, "net_spin_moment_mu_B": 0, "new_bonds_angstrom": {"Zr2–O100": 2.48, "Zr2–H251": 2.19, "Zr2–H252": 1.96, "Zr8–H252": 2.2, "Zr15–H252": 2.28, "Zr40–O111": 2.24, "Al123–H251": 1.66}, "broken_bonds_angstrom": {"Zr2–O226": 3.66, "Zr40–O50": 3.74, "Zr40–O179": 3.07}}], "r²SCAN": [{"eV_higher": 0.1, "net_spin_moment_mu_B": 0, "new_bonds_angstrom": {"Zr2–H251": 2.21, "Zr15–H251": 2.43, "Zr15–H252": 1.91, "Al123–H251": 1.73, "Al156–H252": 1.76}, "broken_bonds_angstrom": {"Zr40–O50": 3.18}}, {"eV_higher": 0.74, "net_spin_moment_mu_B": 0, "new_bonds_angstrom": {"Zr2–H251": 2.31, "Zr15–H251": 2.43, "Zr22–H252": 2.22, "Zr40–O111": 2.65, "Al123–H251": 1.76, "Al131–H252": 1.81}, "broken_bonds_angstrom": {"Zr40–O50": 3.22}}, {"eV_higher": 1.75, "net_spin_moment_mu_B": 0, "new_bonds_angstrom": {"Zr2–H252": 1.99, "Zr15–H252": 2.0, "O116–H251": 1.0}, "broken_bonds_angstrom": {"Zr40–O50": 3.3, "O116–Al123": 2.61}}, {"eV_higher": 2.22, "net_spin_moment_mu_B": 0, "new_bonds_angstrom": {"Zr2–H252": 2.06, "Zr15–H252": 2.26, "O50–H251": 1.0, "Al123–H252": 1.82}, "broken_bonds_angstrom": {"Zr15–O66": 3.03, "Zr40–O50": 3.1}}, {"eV_higher": 4.66, "net_spin_moment_mu_B": 0, "new_bonds_angstrom": {"Zr29–O179": 2.62, "Zr40–O111": 2.57, "O50–H252": 1.01, "O201–H251": 1.02}, "broken_bonds_angstrom": {"Zr40–O50": 3.16, "Zr40–O179": 3.25, "Al123–O201": 2.71, "Al130–O243": 2.91}}, {"eV_higher": 4.87, "net_spin_moment_mu_B": 0, "new_bonds_angstrom": {"Zr29–O179": 2.41, "Zr40–O111": 2.53, "O116–H251": 1.0, "O247–H252": 0.98}, "broken_bonds_angstrom": {"Zr40–O50": 3.34, "Zr40–O179": 3.34, "O116–Al123": 2.63}}, {"eV_higher": 5.54, "net_spin_moment_mu_B": 0, "new_bonds_angstrom": {"Zr22–O53": 2.39, "Zr29–O179": 2.43, "Zr36–O179": 2.78, "Zr40–O111": 2.5, "Al131–O244": 2.25, "O245–H252": 1.0, "O247–H251": 0.98}, "broken_bonds_angstrom": {"Zr40–O50": 3.4, "Zr40–O179": 3.33, "Al123–O201": 2.59, "Al159–O245": 2.38}}]}}, "run_times": ["r²SCAN relaxation in our DFT code, 41 runs (249 to 251 atoms): 46 to 2,140 s each on 16 vCPUs (AMD EPYC, Intel Xeon, Intel Xeon 6975P-C).", "search of the defect's forms with the learned potential PET-MAD, 6 runs (249 to 251 atoms): 190 to 435 s each on 16 vCPUs (AMD EPYC, Intel Xeon).", "r²SCAN single point with a search for lower states in our DFT code, 10 runs (249 to 251 atoms): 138 to 1,437 s each on 16 vCPUs (AMD EPYC, Intel Xeon).", "r²SCAN rough single points on the proposed forms in our DFT code, 15 runs (249 to 251 atoms): 27 to 292 s each on 16 vCPUs (AMD EPYC, AMD EPYC 9755, Intel Xeon).", "relaxations with a learned potential, and not DFT, 27 runs (249 to 251 atoms): 6 to 26 s each on one shared H100.", "HSE06 relaxation in our DFT code (250 atoms): 357 s on 16 vCPUs (AMD EPYC).", "HSE06 single point with a search for lower states in our DFT code (250 atoms): 613 s on 32 vCPUs (AMD EPYC).", "HSE06 relaxation in our DFT code, 18 runs (249 to 251 atoms): 17 to 46 s each on one H100.", "HSE06 single point with a search for lower states in our DFT code, 13 runs (249 to 251 atoms): 37 to 215 s each on one H100.", "HISS single point with a search for lower states in our DFT code, 10 runs (249 to 251 atoms): 55 to 119 s each on one H100.", "HISS single point with a search for lower states in our DFT code (250 atoms): 638 s on 32 vCPUs (AMD EPYC).", "TASK single point with a search for lower states in our DFT code, 10 runs (249 to 251 atoms): 13 to 34 s each on one H100.", "TASK single point with a search for lower states in our DFT code (250 atoms): 159 s on 16 vCPUs (AMD EPYC).", "r²SCAN relaxation in our DFT code, 46 runs (250 to 251 atoms): 11 to 53 s each on one H100.", "r²SCAN single point with a search for lower states in our DFT code, 7 runs (251 atoms): 13 to 30 s each on one H100.", "r²SCAN displacements of hydrogen in our DFT code (251 atoms): 737 s on 16 vCPUs (Intel Xeon 6975P-C)."]}